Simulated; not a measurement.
{"defect": "a dangling bond on Si, backed by two C and one N", "passivant": "H", "place": "0.7 Å into the 4H-SiC from interface 2, 4H-SiC(11-20) under nitrided SiO₂", "stack": "nitrided SiO₂ on 4H-SiC(11-20)", "series": ["one dangling bond's passivants (at H164, a dangling bond on Si, backed by two C and one N) in a stack of nitrided SiO₂ on 4H-SiC(11-20), by the passivant", "H on the dangling bonds in a stack of nitrided SiO₂ on 4H-SiC(11-20)"], "model": "The clean cell has 251 atoms and is 10.7 × 10.1 Å in the plane. It repeats 15 Å of 4H-SiC and 12 Å of amorphous SiO₂, with no vacuum. In the plane the 4H-SiC has r²SCAN's lattice constant (a = 3.078 Å). The film is one small, fully bonded network of about 2.3 g/cm³, which stands in for the glass. Each face has seven Si–O and one C–Si bonds to the film, with six threefold N atoms in place of C. The cell is one of 48 networks that were annealed by switching bonds under a model of springs, with four H atoms on chosen sorts of site. The learned potential PET-MAD relaxed the lowest, and r²SCAN chose among eight for a low energy, a clean gap, a small field in the channel and a usual density. The cell was aged until 47 anneals and pushes with PET-MAD proposed nothing that r²SCAN put 0.01 eV lower. r²SCAN then relaxed its atoms and its period. A real interface has many local structures, and this is only one.", "method": "Plane-wave PAW DFT in our DFT code, with waves that fade out about a cutoff of 510 eV and end at 561, the one k-point (¼, ¼, ¼) and 0.01 eV of Gaussian smearing. The meta-GGA r²SCAN and the screened hybrid HSE06 each relaxed all the atoms, at a fixed lattice. The learned potential PET-MAD, which knows no charge, relaxed 12 starts of the bare defect and 13 with the passivant, and proposed their forms. Rough neutral single points, and then the relaxed states' orbitals, suggested which charges could be stable with the Fermi level between about -1.6 and 4.7 eV on HSE06's scale below. No charge past ±4 was tried, nor past ±2 in a cell that differs from the clean one only by an O atom or an added H. r²SCAN relaxed the likeliest forms, and any that were built by rule, with the charge +1, 0 or −1 when bare and 0 with the passivant. In each charge that the passivated one held, it also relaxed any new form among the lowest two that another learned potential found from those forms and 32 or more distortions. HSE06 relaxed the lowest of them, and further starts. Each charge's lowest state was then solved again with a free spin and a search for lower electronic states. A charge counts only if it stays at the defect, and its periodic images are removed by this study's own solution of Komsa and Pasquarello's model for layered dielectrics. The single points are only of the charges that HSE06 holds. So small a cell can't show a shallow level. A layer's band edges are calculated apart, in the same functional on a k-mesh, and lined up by the potential at its inner atoms. They are the bulk material's, and lack a thin layer's confinement, though a monolayer's are those of the lone sheet. A crystal's have r²SCAN's shift from spin–orbit coupling, which nothing else has, and a glass's lie in the tails of its bands. No energy has vibrations or temperature.", "known_errors": "Against 10 measured activation energies of H₂'s reaction with dangling bonds and of the H's loss, with zero-point terms, HSE06 was 0.35 eV off on average (16% of their size). That missed our marks, but beat predicting no change between like cases. The others' mean misses were: HISS 0.36 eV (17%), r²SCAN 0.39 eV (18%). At the Si and Ge of a channel, its barriers counted from H₂ in the gas were on average 0.33 eV too low (21%), and its energies to free an H atom 0.48 eV too high (18%). Some of the measured barriers count from H₂ dissolved in the oxide, which could move that first error by 0.1 eV (6%) either way. Those are all in Si, SiGe, SiC or SiO₂, and no other material's, passivant's or step's energy was checked. r²SCAN's anharmonic X–H stretches were on average 2.6% from 12 measured ones, some of them on free surfaces. That failed our check, as it did no better between like cases than predicting no change. Against 10 measured levels of dangling bonds at Si and SiC under SiO₂, HSE06 was 0.58 eV off on average (28% of the gap). That failed our check, as it did no better between like cases than predicting no change. On Si its +1/0 levels were on average 0.31 eV too low (28%), and its 0/−1 levels 0.13 eV too high (12%). On SiC those of a C adatom over a second-layer C, which may not be the measured centre, were 2.01 eV too high (62%). On the hollow site, which was tried afterwards, its +1/0 level was 0.43 eV too low (13%), and its 0/−1 level 0.92 eV too high (28%). Against 46 measured levels of main-group defects in bulk crystals, placed in the middle of such stacks' channels, HSE06 gave a value for 43, and was 0.13 eV off on average (7% of the gap). That missed our marks, but beat predicting no change between like cases. Against 24 measured levels of transition metals placed likewise, HSE06 was 0.18 eV off on average (13% of the gap). That passed our check. Against 9 measured levels in insulators, which are less surely assigned, HSE06 gave a value for 7, and was 0.54 eV off on average (8% of the insulator's calculated gap), mostly too low. That missed our marks, but beat predicting no change between like cases. Against 36 measured valence offsets at insulators, HSE06 was 0.73 eV off on average (36% of their size), mostly too low. That missed our marks, but beat predicting no change between like cases. HSE06's isotropic hyperfine couplings were a median of 22% from 9 measured ones. That missed our marks, but beat predicting no change between like cases. A 4×4 k-mesh moved r²SCAN's formation energies of seven defects by up to 0.03 eV (about 1%) in a stack on Si that is 12 Å wide, and a Si vacancy's by 0.18 eV (about 5%) in one of 11 Å. The search for forms had one round unless the method says two, and it can miss a lower one, above all in a glass. After one round, a harder search put some charge over 0.1 eV lower in r²SCAN in 18 of 70 random defects, by 0.55 eV on average (19% of those formation energies) and up to 1.3. After two, a third round did so in 8 of 50 others, by 0.47 eV on average (23% of those formation energies) and up to 1.0. A state with fewer than two unpaired electrons had our DFT code's light search for lower electronic states, and its standard one lowered none of 180 such states. In 139 defects, VASP's r²SCAN levels on the same structures differed by 0.02 eV on average (0.8% of the first layer's HSE06 gap). In 73 cases drawn at random, a wider search from another seed found a passivated form over 0.1 eV lower in r²SCAN for 21, by up to 3.44 eV (74% of its binding energy). In 69 cases, VASP's r²SCAN binding energy on the same structures differed by 0.03 eV on average (0.5%).", "notes": ["The passivated site is the clean stack's own, which was built round this H.", "In each charge the search preferred forms in which the passivant stays as a cap on that atom. One with other bonds can be lower.", "The lone interstitial: In HSE06's charge +1 it brings the new bond C82–H252. In HSE06's charge −1 it brings the new bonds Si69–H252, Si83–H252, Si95–H252 and Si101–H252.", "With the passivant: No other charge was run, as no form had an orbital at the defect that could take one in that range. This cell can't show a shallow level."], "conventions": "Edges, levels and orbitals count from each functional's own valence edge of 4H-SiC, where that layer comes nearest to the bare defect, though a lone interstitial inside that layer counts from the edge at its own place. A built-in field makes that edge vary with depth, which moves any energy that changes the charge. A binding energy is what it takes to remove the passivant, and a reaction energy is negative where passivation gives energy off. An energy at an edge or at mid-gap has the Fermi level there in 4H-SiC, and each defect in its lowest held charge. Atoms keep their numbers in the clean stack, added ones follow those, and z runs across the layers. Each near atom is at its periodic image nearest the defect, so a bond may cross the cell's edge. An IAO charge is an atom's charge in our DFT code's intrinsic atomic orbitals.", "band_edges_eV": {"HSE06": {"4H-SiC": {"valence": 0.0, "conduction": 3.13}, "amorphous SiO₂": {"valence": -2.6, "conduction": 4.88}}, "HISS": {"4H-SiC": {"valence": 0.0, "conduction": 3.67}, "amorphous SiO₂": {"valence": -2.97, "conduction": 5.57}}, "TASK": {"4H-SiC": {"valence": 0.0, "conduction": 2.96}, "amorphous SiO₂": {"valence": -2.42, "conduction": 6.07}}, "r²SCAN": {"4H-SiC": {"valence": 0.0, "conduction": 2.6}, "amorphous SiO₂": {"valence": -2.16, "conduction": 4.2}}, "G₀W₀ from HSE06, in the bulk crystal, on HSE06's scale, with no like correction to the defect's levels": {"known_error": "G₀W₀'s edges aren't shown to be better than the hybrids'. It has no vertex terms or vibrations, its gap of Si is 1.41 eV, or 26% over the 1.12 measured at room temperature, and a start from r²SCAN made seven crystals' gaps 6 to 15% narrower.", "4H-SiC": {"valence": -0.68, "conduction": 3.01}}}, "binding_energy_eV": {"against a free H atom": {"with both in charge 0": {"HSE06": 3.91, "HISS": 3.99, "r²SCAN": 3.94}, "at the valence edge": {"HSE06": 2.5, "HISS": 2.33, "r²SCAN": 3.01}, "at mid-gap": {"HSE06": 3.91, "HISS": 3.99, "r²SCAN": 3.94}, "at the conduction edge": {"HSE06": 3.54, "HISS": 3.55, "r²SCAN": 3.71}}, "against interstitial H, as found at one place 6.8 Å into the 4H-SiC": {"at the valence edge, where HSE06 gives that the charge +1": {"HSE06": 0.86, "r²SCAN": 1.73}, "at mid-gap, where HSE06 gives that the charge +1": {"HSE06": 3.83, "r²SCAN": 3.96}, "at the conduction edge, where HSE06 gives that the charge −1": {"HSE06": 2.36, "r²SCAN": 2.6}}}, "reaction_energy_at_mid-gap_eV": {"exchanging atoms with H₂ molecules": {"HSE06": -1.64, "HISS": -1.73, "r²SCAN": -1.6}}, "effect on the gap of 4H-SiC": {"bare, it has a deep level in the gap; with the passivant, it is neutral across the gap": ["HSE06", "HISS", "r²SCAN"]}, "lowest_held_charges_as_the_Fermi_level_rises_through_that_gap": {"bare": {"HSE06": ["+1", "0", "−1"], "HISS": ["+1", "0", "−1"], "TASK": ["+1", "0", "−1"], "r²SCAN": ["+1", "0", "−1"]}, "passivated": {"HSE06": ["0"], "HISS": ["0"], "r²SCAN": ["0"]}}, "charge_transition_levels_eV": {"bare": {"+1/0": {"HSE06": 1.41, "HISS": 1.66, "TASK": 1.07, "r²SCAN": 0.93}, "0/−1": {"HSE06": 2.77, "HISS": 3.23, "TASK": 2.63, "r²SCAN": 2.37}}, "passivated": "No deep level was found."}, "agreement_of_the_functionals": {"spread_of_the_binding_energy_at_mid-gap": "0.08 eV, or 2% of HSE06's binding energy", "all_give_the_reaction_with_the_elements_one_sign": true, "all_give_one_effect_on_the_gap": true}, "bare_at_mid-gap_in_HSE06": [{"charge": "0", "net_spin_moment_mu_B": 1, "atoms": [{"atom": "Si1", "bonds_angstrom": {"N2": 1.78, "C20": 1.91, "C8": 1.935}, "bond_angles_degrees": [106.2, 108.5, 115.8], "iao_charge": 0.86, "iao_charge_in_the_clean_stack": 1.02}], "largest_move_of_a_host_atom_angstrom": {"within 5 Å": 0.01, "beyond": 0.01}, "hirshfeld_spins": {"Si1": 0.6}, "hyperfine_couplings_MHz": [{"atom": "Si1", "isotope": "Si-29", "isotropic": -722.8, "principal_values": [-861.8, -653.7, -652.9]}, {"atom": "C20", "isotope": "C-13", "isotropic": 35.4, "principal_values": [29.4, 29.8, 47.1]}, {"atom": "C8", "isotope": "C-13", "isotropic": 34.1, "principal_values": [28.0, 28.3, 46.1]}, {"atom": "Si21", "isotope": "Si-29", "isotropic": -26.0, "principal_values": [-31.3, -23.6, -23.0]}], "localised_orbitals": [{"eV": 0.82, "spin": "up", "filling": 1.0, "share_on_the_near_atoms": 0.86, "largest_shares": {"Si1": 0.5, "C20": 0.09, "C8": 0.08}}, {"eV": 3.35, "spin": "down", "filling": 0.0, "share_on_the_near_atoms": 0.79, "largest_shares": {"Si1": 0.46}}], "included_correction_for_periodic_images_eV": 0.0}], "passivated_in_HSE06": [{"charge": "0", "net_spin_moment_mu_B": 0, "atoms": [{"atom": "Si1", "bonds_angstrom": {"H164": 1.473, "N2": 1.775, "C20": 1.902, "C8": 1.927}, "bond_angles_degrees": [106.2, 106.7, 108.4, 109.5, 110.3, 115.5], "iao_charge": 1.02, "iao_charge_in_the_clean_stack": 1.02}, {"atom": "H164", "bonds_angstrom": {"Si1": 1.473}, "iao_charge": -0.11, "iao_charge_in_the_clean_stack": -0.11}], "distances_across_the_defect_angstrom": {"Si1–H164": 1.47}, "largest_move_of_a_host_atom_angstrom": {"within 5 Å": 0.0, "beyond": 0.0}, "included_correction_for_periodic_images_eV": 0.0, "near_atoms_angstrom": {"H164": [-0.37, -0.15, -0.62], "Si1": [0.37, 0.15, 0.62], "N2": [0.29, 1.91, 0.83], "C20": [-0.54, -0.6, 2.11], "C8": [2.14, -0.6, 0.54], "Si11": [-1.29, 2.66, 0.66], "O210": [-1.91, 2.36, -0.82], "Si29": [-2.33, 0.05, 2.15], "O245": [0.86, -1.7, -2.59], "O229": [0.42, 0.77, -3.17], "Si19": [-0.5, -2.49, 2.15], "Si7": [2.05, -2.56, 0.58], "N6": [0.43, -3.2, 0.83], "Si176": [3.26, 0.22, -0.77], "O207": [-2.29, -2.44, -0.63], "Si17": [1.24, 2.54, 2.18], "Si177": [1.54, -0.38, -3.21], "Si21": [3.0, 0.02, 2.18], "Si33": [0.34, 0.02, 3.69]}}], "hydrogen's_vibrations_in_r²SCAN": {"charge": "0", "stretches_with_only_that_bond's_atoms_moving_per_cm": [{"bond": "Si1–H164", "length_angstrom": 1.474, "with_H": {"harmonic": 2272, "anharmonic_fundamental": 2209}, "with_D": {"harmonic": 1635, "anharmonic_fundamental": 1602}}], "harmonic_modes_of_its_H_with_all_other_atoms_held_per_cm": [782, 806, 2237], "their_zero_point_energy_eV": {"H": 0.237, "D": 0.168}}, "run_times": ["r²SCAN relaxation in our DFT code, 33 runs (250 to 252 atoms): 35 to 207 s each on 16 vCPUs (AMD EPYC, Intel Xeon).", "search of the defect's forms with the learned potential PET-MAD, 4 runs (250 to 252 atoms): 233 to 793 s each on 16 vCPUs (AMD EPYC, Intel Xeon).", "r²SCAN single point with a search for lower states in our DFT code, 9 runs (250 to 252 atoms): 76 to 328 s each on 16 vCPUs (AMD EPYC, Intel Xeon).", "r²SCAN rough single points on the proposed forms in our DFT code, 10 runs (250 to 252 atoms): 61 to 96 s each on 16 vCPUs (AMD EPYC, Intel Xeon).", "HSE06 relaxation in our DFT code, 2 runs (251 atoms): 246 to 253 s each on 16 vCPUs (AMD EPYC, Intel Xeon).", "HSE06 single point with a search for lower states in our DFT code, 7 runs (250 to 252 atoms): 25 to 39 s each on one H200.", "HSE06 relaxation in our DFT code, 7 runs (250 to 252 atoms): 13 to 22 s each on one H200.", "HISS single point with a search for lower states in our DFT code, 4 runs (250 to 251 atoms): 39 to 83 s each on one H200.", "TASK single point with a search for lower states in our DFT code, 4 runs (250 to 251 atoms): 71 to 154 s each on 16 vCPUs (AMD EPYC).", "relaxations with a learned potential, and not DFT, 7 runs (251 to 252 atoms): 4 to 14 s each on one shared H100.", "HSE06 single point with a search for lower states in our DFT code (251 atoms): 763 s on 16 vCPUs (AMD EPYC).", "HISS single point with a search for lower states in our DFT code (251 atoms): 54 s on one H100.", "r²SCAN displacements of hydrogen in our DFT code (251 atoms): 548 s on 16 vCPUs (Intel Xeon).", "HSE06 relaxation in our DFT code, 2 runs (252 atoms): 14 to 20 s each on one H100."]}